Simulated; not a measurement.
{"formula": "Rb3BiSb2O6", "space_group": "P-3m1", "property": "spin–orbit splittings at the band edges", "method": {"name": "r²SCAN with spin–orbit coupling", "program": "dft", "known_error": "In our tests on 11 semiconductors with no atom heavier than tellurium, r²SCAN's split-off energies were typically 5% under the measured ones (in Carrier and Wei, arXiv:cond-mat/0403409), while its gaps are usually too narrow, and its spin splittings have had only one test against measurement (Sakano et al., arXiv:1205.3005)."}, "notes": ["The bands, and so the gap, were made self-consistent with spin–orbit coupling, with no atom moved.", "The crystal has an inversion, which with time reversal keeps every level twofold, so no band's spins are split.", "The remaining notes are on the crystal's structure and ground state.", "The gap in r²SCAN is typically 20 to 30% too narrow, by our tests.", "With spin–orbit coupling a gap in r²SCAN is usually too narrow, so it needn't be nearer the real one than the gap without."], "structure": {"cell": {"a": 6.208, "c": 7.503}, "sites": [["Rb", "1a", 0, 0, 0], ["Rb", "2d", "1/3", "2/3", 0.3478], ["Bi", "1b", 0, 0, 0.5], ["Sb", "2d", "1/3", "2/3", 0.8116], ["O", "6i", 0.1743, 0.8257, 0.6896]], "relaxed_in": "r²SCAN", "starting_structure": "a guess, made by putting other elements into another crystal's structure, and relaxing or resizing it with learned potentials"}, "values": {"r²SCAN_gap_without_the_coupling_eV": 1.93, "r²SCAN_gap_with_the_coupling_eV": 1.31, "valence_top_at": "A", "conduction_bottom_at": "A", "valence_spin_splitting_meV": 0, "valence_spin_splitting_coefficient_α_eV_Å": 0, "conduction_spin_splitting_meV": 0, "conduction_spin_splitting_coefficient_α_eV_Å": 0}, "ground_state": {"method": "r²SCAN", "program": "dft", "energy_above_hull_meV_per_atom": 0, "magnetic_order": "none"}, "notes_on_the_results": {"notes": ["Without the coupling, the conduction edge at A has three levels within 889 meV. With it, the second pair of levels there lies 842 meV higher than the first, and the third 1.53 eV higher. The closest fit to one threefold level has a split-off energy of 1.00 eV. That doesn't count as a value, since levels so far apart may be unrelated, and fit by chance.", "Without the coupling, the valence edge isn't a threefold level that lies clear of the other bands, so it gets no split-off energy."]}, "run_times": {"this_property": ["r²SCAN+SOC single point with band energies (12 atoms, 36 k-points, with a search for the band edges over many further k-points): 10 s on 16 vCPUs (AMD EPYC)."]}}